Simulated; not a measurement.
{"series": "the O 1s line of O that is bonded to one Al, one Ga and one In at an interface, from that of the amorphous Al₂O₃ there, by the stack", "what_changes": "the stack, and the atom's own place and strain", "about": "These values are gathered from the members' own records, and the series may have further members that aren't given here. A pair of members is compared in the methods that have both. The methods disagree on it if two put it in opposite orders, each by more than any stated margin, and it's otherwise too close to tell if one is within that margin. Signs are counted likewise. A percentage is null where the mean size is within the margin. Agreement between methods doesn't show that they're right.", "quantities": [{"quantity": "its shift, in eV", "methods_and_checks": [{"for": ["O117 in a stack of Al₂O₃ on cation-terminated In₀.₅Ga₀.₅As(001), 0.8 Å into the amorphous Al₂O₃ from interface 2", "O120 in a stack of Al₂O₃ on cation-terminated In₀.₅Ga₀.₅As(001), 0.3 Å into the In₀.₅Ga₀.₅As from interface 2"], "about": "XPS binding energies by ΔSCF in VASP 6.6.1, with plane waves to 420 eV and PAW potentials, in the screened hybrid HSE06, the meta-GGA r²SCAN and the GGA PBEsol, each self-consistent. A binding energy is the total energy with one core electron taken from one atom, less the ground state's, with the atoms held. The valence electrons relax about the hole. The hole is spherical and has no spin, and the other core electrons are frozen, so there are no multiplets, spin–orbit splittings, satellites or widths. The structures were relaxed beforehand in our DFT code's HSE06. The runs have the one k-point (¼, ¼, ¼). The electron leaves the cell, and the hole's periodic images are removed by this study's own solution of Komsa and Pasquarello's model, with the layers' calculated optical permittivities. That leaves a lone hole at its nearest interface, with the thick layer on each side going on for ever, and with any layer of under 8.5 Å between them as it is. No layer has free carriers. Each binding energy is calculated as a difference from the same line in a gas, and put on an absolute scale by the measured O 1s at 539.9 eV in H₂O (as given in Huang, J. Chem. Theory Comput., 20, 7990, 2024). A shift uses no measured value. The valence edge of In₀.₅Ga₀.₅As is its bulk's, at the layer's middle in the clean stack, in each functional's own bands, and a crystal's includes spin–orbit coupling. Its distance from this cell's last filled level is our DFT code's, with r²SCAN's for PBEsol. A measurement from the Fermi level is higher by that level's height over the edge. Against measurements, this study's HSE06 values (r²SCAN's at metals) were off on average by 0.32 eV (28.4%) in 55 shifts of atoms at interfaces or defects (with the right sign in 50 of the 51 of 0.3 eV or more), 0.33 eV (12.1%) in 16 shifts between layers (with the right sign in 16 of the 16 of 0.3 eV or more) and 0.42 eV (42% of a typical shift of 1 eV) in 38 lines counted from another element's or from a metal's Fermi level. Our marks are 25% with nine right signs in ten for each of the first two groups, and 0.5 eV for the third. By those, the first misses. Without GeO₂'s values, whose miss led us to change Ge's PAW file, the first group was 0.29 eV (26.6%) off, and the first misses. 49 more measured values have no calculated one. A measured peak's assignment to a bonding is itself often inferred, and some were measured on another shell, as Ga's and Ge's 3d. Of the shifts in the first two groups, O's 12 were 0.50 eV (32.1%) off. As a test of the frozen core, HSE06's shifts between gas molecules were set against all-electron ΔSCF in PySCF: O 1s was, on average over 15 shifts, 0.02 eV (1%) off. Each value is one atom's, in one small model, and atoms of one bonding differ by a few tenths of an eV in a glass. The core is frozen but for the hole."}, {"for": ["O225 in a stack of amorphous Al₂O₃ on amorphous In₃GaZn₂O₈, 0.2 Å into the amorphous Al₂O₃ from interface 1"], "about": "XPS binding energies by ΔSCF in VASP 6.6.1, with plane waves to 420 eV and PAW potentials, in the screened hybrid HSE06, the meta-GGA r²SCAN and the GGA PBEsol, each self-consistent. A binding energy is the total energy with one core electron taken from one atom, less the ground state's, with the atoms held. The valence electrons relax about the hole. The hole is spherical and has no spin, and the other core electrons are frozen, so there are no multiplets, spin–orbit splittings, satellites or widths. The structures were relaxed beforehand in our DFT code's HSE06. The runs have the one k-point (¼, ¼, ¼). The electron leaves the cell, and the hole's periodic images are removed by this study's own solution of Komsa and Pasquarello's model, with the layers' calculated optical permittivities. That leaves a lone hole at its nearest interface, with the thick layer on each side going on for ever, and with any layer of under 8.5 Å between them as it is. No layer has free carriers. Each binding energy is calculated as a difference from the same line in a gas, and put on an absolute scale by the measured O 1s at 539.9 eV in H₂O (as given in Huang, J. Chem. Theory Comput., 20, 7990, 2024). A shift uses no measured value. The valence edge of amorphous In₃GaZn₂O₈ is its bulk's, at the layer's middle in the clean stack, in each functional's own bands, and a crystal's includes spin–orbit coupling. Its distance from this cell's last filled level is our DFT code's, with r²SCAN's for PBEsol. A measurement from the Fermi level is higher by that level's height over the edge. Against measurements, this study's HSE06 values (r²SCAN's at metals) were off on average by 0.32 eV (28.4%) in 55 shifts of atoms at interfaces or defects (with the right sign in 50 of the 51 of 0.3 eV or more), 0.33 eV (12.1%) in 16 shifts between layers (with the right sign in 16 of the 16 of 0.3 eV or more) and 0.42 eV (42% of a typical shift of 1 eV) in 38 lines counted from another element's or from a metal's Fermi level. Our marks are 25% with nine right signs in ten for each of the first two groups, and 0.5 eV for the third. By those, the first misses. Without GeO₂'s values, whose miss led us to change Ge's PAW file, the first group was 0.29 eV (26.6%) off, and the first misses. 49 more measured values have no calculated one. A measured peak's assignment to a bonding is itself often inferred, and some were measured on another shell, as Ga's and Ge's 3d. Of the shifts in the first two groups, O's 12 were 0.50 eV (32.1%) off. As a test of the frozen core, HSE06's shifts between gas molecules were set against all-electron ΔSCF in PySCF: O 1s was, on average over 15 shifts, 0.02 eV (1%) off. Each value is one atom's, in one small model, and atoms of one bonding differ by a few tenths of an eV in a glass. The core is frozen but for the hole."}], "members": [{"member": "O117 in a stack of Al₂O₃ on cation-terminated In₀.₅Ga₀.₅As(001), 0.8 Å into the amorphous Al₂O₃ from interface 2", "note": "The disorder of so small a cell leaves a built-in field of about 0.5 V/nm in the film, in HSE06, which shifts its levels with depth.", "HSE06": -0.42, "r²SCAN": -0.48, "PBEsol": -0.48}, {"member": "O120 in a stack of Al₂O₃ on cation-terminated In₀.₅Ga₀.₅As(001), 0.3 Å into the In₀.₅Ga₀.₅As from interface 2", "note": "The disorder of so small a cell leaves a built-in field of about 0.5 V/nm in the film, in HSE06, which shifts its levels with depth.", "HSE06": -1.24, "r²SCAN": -1.28, "PBEsol": -1.18}, {"member": "O225 in a stack of amorphous Al₂O₃ on amorphous In₃GaZn₂O₈, 0.2 Å into the amorphous Al₂O₃ from interface 1", "HSE06": -0.11, "r²SCAN": -0.17, "PBEsol": -0.19}], "agreement": {"margin": 0.1, "all methods": {"on_each_member's_sign": {"agree": 3, "disagree": 0}, "on_each_pair's_order": {"agree": 3, "disagree": 0}}, "r²SCAN against HSE06": {"on_each_member's_sign": {"agree": 3, "disagree": 0}, "on_each_pair's_order": {"agree": 3, "disagree": 0}, "mean_difference": -0.0533, "mean_absolute_difference_as_percent_of_the_mean_size": 9.0, "mean_absolute_difference_in_changes_between_members_as_percent_of_their_mean_size": 1.8}, "PBEsol against HSE06": {"on_each_member's_sign": {"agree": 3, "disagree": 0}, "on_each_pair's_order": {"agree": 3, "disagree": 0}, "mean_difference": -0.0267, "mean_absolute_difference_as_percent_of_the_mean_size": 11.3, "mean_absolute_difference_in_changes_between_members_as_percent_of_their_mean_size": 12.4}}}]}